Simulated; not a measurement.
{"formula": "CsAsF4", "space_group": "P2_1", "property": "band gap under pressure", "method": {"name": "r²SCAN, from cells of slightly less and more volume with the shape and atoms relaxed, at 0 K", "program": "dft", "known_error": "In our tests of r²SCAN on nine mostly stiff crystals without moments, the gap's dE/d ln V was on average 1.0 eV from the measured one and its dE/dP 7 meV per GPa, though a soft crystal's error per GPa can be many times that."}, "notes": ["The remaining notes are on the crystal's structure and ground state.", "The gap of a halide in r²SCAN is typically 25 to 35% too narrow, by our tests."], "caution": "Some of these results are doubtful; see the notes after them.", "structure": {"cell": {"a": 6.611, "b": 4.809, "c": 8.495, "beta": 111.87}, "sites": [["Cs", "2a", 0.0985, 0, 0.282], ["As", "2a", 0.4565, 1.0081, 0.8086], ["F", "2a", 0.1544, -0.0049, 0.6623], ["F", "2a", 0.233, 0.4756, 0.0892], ["F", "2a", 0.4529, 0.6437, 0.7804], ["F", "2a", 0.4963, 0.586, 0.3769]], "relaxed_in": "r²SCAN", "starting_structure": "a measured one from the Crystallography Open Database"}, "values": {"gap_slope_with_pressure_meV_per_GPa": -41.7, "gap_slope_with_log_volume_eV": 0.59, "least_direct_gap_slope_with_log_volume_eV": 0.61, "hydrostatic_bulk_modulus_GPa": 14.2}, "ground_state": {"method": "r²SCAN", "program": "dft", "energy_above_hull_meV_per_atom": 0, "band_gap_eV": 5.23, "magnetic_order": "none"}, "notes_on_the_results": {"notes": ["With 2% less and more volume (steps of 0.02 in ln V), and the shape and atoms relaxed, the pressure changes by +0.30 and −0.27 GPa, which is a bulk modulus of 14.2 GPa. Each 1% of volume changes a by 0.26%, b by 0.38% and c by 0.49%, and the angles too.", "The r²SCAN gap changes by −12 meV when squeezed and by +12 meV when stretched, so dE/d ln V is 0.59 eV and dE/dP is −41.7 meV per GPa.", "The least direct gap changes by −12 meV when squeezed and by +12 meV when stretched, so its dE/d ln V is 0.61 eV and its dE/dP is −42.6 meV per GPa.", "A slope of under 1 eV in the volume is within the method's error, so even its sign is unsure."]}, "run_times": {"this_property": ["r²SCAN relaxation in a fixed cell, 9 runs (12 atoms, 168 k-points): from 16 s (3 steps) to 34 s (7 steps) on 16 vCPUs (AMD EPYC), summing to 3.7 min.", "r²SCAN single point with band energies, 3 runs (12 atoms, 36 k-points, bands at 63 k-points): 26 to 30 s each on 4 vCPUs (AMD EPYC), summing to 86 s.", "Together these used 65 vCPU-minutes."]}}